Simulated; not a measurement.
{"step": "CH2CHCHC* → CHCHCHC* + H*", "face": "TiSi(210)", "about": "Part of a network of reactions for the thermal atomic layer deposition of TiSi on itself. The slab was cut from the crystal at rev-vdW-DF2's lattice (a = 6.520, b = 3.632, c = 4.994 Å), and is 8.2 Å thick, with its lowest 56% of atoms held and Si outermost. In rev-vdW-DF2 it had the lowest surface energy of 38 endings of 9 low-index faces that aren't polar, each in its smallest cell, at chemical potentials midway between those of the film's equilibria with its two neighbouring solids. In rev-vdW-DF2's tests of this slab with Cl, CO and an adatom, a finer k-mesh than the energies' moved an energy of adsorption by up to 0.005 eV (0.3%), a wider cell (where the site was the same) by 0.006 eV (0.4%), and more held layers by 0.03 eV (1.6%), where the percentages are of those energies' mean size.", "method": "Plane-wave PAW DFT in our DFT code. rev-vdW-DF2 made the structures and vibrations, from starts that learned potentials proposed, and r²SCAN+rVV10, optB88-vdW and RPBE are single points on those structures. optB88-vdW is close kin to rev-vdW-DF2, so their agreement shows little, and RPBE has no dispersion, so it binds large fragments too weakly. A star marks what is adsorbed. Each fragment is alone in its cell on a clean face, where a film that grows is crowded and rough. Energies are electronic, with no zero-point energy unless they say so. The slab is Ti32Si32, with its lowest 36 atoms held, in a cell of 0.97 nm² by 25 Å, with a dipole correction. Its k-mesh is 2×2 shifted for structures and 3×3 shifted for energies, which are extrapolated from a Gaussian smearing of 0.2 eV. Each energy had a search for lower electronic states. rev-vdW-DF2's also tested for a magnet, and the other methods have spin only where it found one. Wavenumbers are with the slab held still, so by the reduced mass the stretch of a bond to one of its atoms is too low, by up to about half where that atom is much the lighter. Reactants and products are each at their lowest found, and apart, from runs that aren't among those timed here. Atoms count as bonded within 1.22 times the sum of their covalent radii plus 0.1 Å, and hollows of different stacking aren't told apart.", "search": "The learned potential PET-MAD began 18 scans and 40 guesses with the bonds half made, and refined the lowest, which it also tried at 24 other places. Another learned potential climbed from 32 copies of the lowest tops. DFT tried 4 of the lowest paths, and a lower one may exist. Moves between sites and conformers are taken to be faster than the step. One calculator jumped between all these structures, which is the likely cause of any warning on its trajectory's energy.", "known_errors": ["Against 15 barriers of small molecules on Ru, Rh, Ir and NiAl, derived from measurements (three are those of functionals that match molecular beams, one of them RPBE), the mean absolute error was 0.41 eV (46% of the mean size) in rev-vdW-DF2, 0.50 (55%) in r²SCAN+rVV10, 0.35 (39%) in optB88-vdW and 0.16 (18%) in RPBE. On average rev-vdW-DF2 put the 7 from the gas 0.56 eV (77%) too low, the 5 splittings on the surface 0.29 eV (31%) too low and the 3 recombinations 0.28 eV (22%) too high. In rev-vdW-DF2, 29 differences between them of over 0.2 eV (0.87 on average) were 58% off, and 86% had the right sign. So rev-vdW-DF2 missed our pass mark (0.2 eV and 25%, with differences under 50% off and 85% right in sign). RPBE met it. Trends between faces are barely tested. No measured case had a halogen, a precursor or a large ligand, or was on Mo or a silicide.", "A random 162 steps were searched again on PET-MAD alone, about three times as hard and from another seed. In rev-vdW-DF2 its top was over 0.1 eV lower (about 14% of a typical barrier) in 24, and that much higher in 11. Only 10 of the lower ones were converged saddles that lead to the products, and those were at most 0.5 eV lower.", "As a test of the program alone, VASP made r²SCAN+rVV10 single points on the same structures for 1099 steps of smaller fragments without spin. Its barriers differed from our DFT code's by a mean 0.004 eV (0.6% of their mean size), and by at most 0.03."], "outcome": "The top is a saddle that was converged on DFT's forces, with a negative curvature along its mode. DFT relaxations from its two sides gave the structures before and after it. Those could stop at 0.05 eV/Å, so either may be a shelf and no true minimum.", "top_above_the_reactants_eV": {"rev-vdW-DF2": 0.71, "r²SCAN+rVV10": 0.73, "optB88-vdW": 0.85, "RPBE": 0.92, "range": "0.21 eV, 26% of their mean size (0.14 eV without RPBE)"}, "reaction_energy_eV": {"rev-vdW-DF2": -0.4, "r²SCAN+rVV10": -0.41, "optB88-vdW": -0.27, "RPBE": -0.12, "range": "0.29 eV, 97% of their mean size (0.14 eV without RPBE)", "signs": "agree"}, "rates": {"about": "By transition-state theory, at kT/h over the highest in free energy of the top and the two sides, with no tunnelling, diffusion or count of equivalent paths. Where two fragments meet, a constant is per site, and is to be multiplied by both coverages. The adsorbate's atoms vibrate harmonically on a rigid slab, with imaginary modes and those under 50 cm⁻¹ raised to that, which understates the entropy of what is loosely bound.", "°C": [200, 300, 400], "forward": {"rev-vdW-DF2_zero_point_change_to_the_top_eV": -0.12, "rev-vdW-DF2_prefactor_over_the_top_at_300_°C_per_s": "3.9e+12", "log10_rate_constant_per_s": {"rev-vdW-DF2": [6.4, 7.5, 8.3], "r²SCAN+rVV10": [6.1, 7.2, 8.1], "optB88-vdW": [4.8, 6.2, 7.2], "RPBE": [4.1, 5.6, 6.7], "range": [2.3, 1.9, 1.6], "range_without_RPBE": [1.6, 1.3, 1.1]}}, "backward": {"rev-vdW-DF2_zero_point_change_to_the_top_eV": -0.02, "rev-vdW-DF2_prefactor_over_the_top_at_300_°C_per_s": "1.0e+13", "log10_rate_constant_per_s": {"rev-vdW-DF2": [1.4, 3.5, 4.9], "r²SCAN+rVV10": [1.0, 3.1, 4.6], "optB88-vdW": [1.2, 3.3, 4.8], "RPBE": [2.0, 4.0, 5.4], "range": [1.0, 0.9, 0.8], "range_without_RPBE": [0.4, 0.4, 0.3]}}}, "in_rev-vdW-DF2": {"apart": {"CH2CHCHC*": "C to 1 Si and 2 Ti; C to 1 Ti (×3)", "CHCHCHC*": "C to 2 Si and 2 Ti; C to 1 Ti (×2); C to 1 Si and 2 Ti", "H*": "H to 1 Si and 2 Ti"}, "along_the_path": {"before": {"eV_against_the_top_on_the_structures_mesh": -0.46, "parting_C6–H8_Å": 1.12, "bonded": "C to 2 Si and 2 Ti; C to 1 Ti (×2); C to 1 Si and 1 Ti"}, "top": {"eV_against_the_top_on_the_structures_mesh": 0.0, "parting_C6–H8_Å": 1.45, "bonded": "C to 1 Si and 2 Ti; C to 1 Ti (×2); C to 1 Si and 1 Ti; H to 2 Ti"}, "after": {"eV_against_the_top_on_the_structures_mesh": -0.24, "parting_C6–H8_Å": 2.14, "bonded": "C to 1 Si and 2 Ti; C to 1 Ti (×2); C to 1 Si and 1 Ti; H to 1 Si and 2 Ti"}}, "at_the_top": {"bonds_to_the_slab_Å": {"C1–Ti(s)": [1.96, 2.24], "C1–Si(s)": [2.09], "C2–Ti(s)": [2.35], "C4–Ti(s)": [2.36], "C6–Si(s)": [1.9], "C6–Ti(s)": [2.34], "H8–Ti(s)": [1.92, 1.94]}, "own_bonds_Å": {"C1–C2": 1.42, "C2–H3": 1.09, "C2–C4": 1.4, "C4–H5": 1.09, "C4–C6": 1.46, "C6–H7": 1.1}, "bader_charge_e": -2.21, "bader_charges_e": {"C1": -1.1, "C2": -0.1, "H3": 0.06, "C4": -0.11, "H5": 0.05, "C6": -0.86, "H7": 0.07, "H8": -0.22}, "work_function_eV": {"clean": 4.59, "with_it": 4.03}, "d_band_centre_of_the_bonded_atoms_when_clean_eV": 1.07, "largest_move_of_a_slab_atom_Å": 0.24, "wavenumbers_cm-1": "796i 150 224 318 347 385 412 503 576 744 761 795 875 972 1074 1094 1157 1199 1357 1389 1463 2964 3036 3075", "structure_Å": "C1 0.00 0.00 0.60; C2 -0.84 0.33 1.70; H3 -1.34 -0.45 2.28; C4 -1.11 1.67 1.99; H5 -1.83 1.92 2.78; C6 -0.47 2.73 1.22; H7 -0.41 3.71 1.71; H8 -1.60 3.11 0.40; Si(s) -0.95 -1.27 -0.76; Ti(s) 1.37 -0.10 -0.79; Ti(s) -1.57 1.32 -0.30; Si(s) 0.95 2.25 0.05; Ti(s) -0.90 4.41 -0.86"}}, "run_times": ["a search for a fragment's poses with the learned potential PET-MAD (72 atoms): 402 s on 16 vCPUs (AMD EPYC).", "a search for a step's saddles with the learned potential PET-MAD (72 atoms): 714 s on 16 vCPUs (AMD EPYC).", "rev-vdW-DF2 search for a saddle and its ends in our DFT code, with the learned potential PET-MAD choosing the steps, 2 runs (72 atoms): 448 to 605 s each on 16 vCPUs (AMD EPYC, Intel Xeon).", "rev-vdW-DF2 relaxation of a slab in our DFT code (64 atoms): 52 s on 16 vCPUs (Intel Xeon).", "rev-vdW-DF2 single point on a slab in our DFT code, with a search for lower electronic states, 3 runs (64 to 72 atoms): 60 to 245 s each on 16 vCPUs (AMD EPYC, Intel Xeon).", "r²SCAN+rVV10 single point on a slab in our DFT code, with a search for lower electronic states, 2 runs (64 to 72 atoms): 87 to 346 s each on 16 vCPUs (AMD EPYC, Intel Xeon).", "optB88-vdW single point on a slab in our DFT code, with a search for lower electronic states, 2 runs (64 to 72 atoms): 46 to 72 s each on 16 vCPUs (AMD EPYC, Intel Xeon).", "RPBE single point on a slab in our DFT code, with a search for lower electronic states, 2 runs (64 to 72 atoms): 32 to 38 s each on 16 vCPUs (Intel Xeon).", "searches for saddles and their ends with a learned potential, and not DFT (72 atoms): 24 s on one shared H100.", "rev-vdW-DF2 force constants of an adsorbate by finite differences in our DFT code, 2 runs (72 atoms): 225 to 253 s each on 16 vCPUs (AMD EPYC)."]}